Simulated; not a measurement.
{"series": "Adatoms on Fe(110)", "what_changes": "the adatom", "about": "These values are gathered from the members' own records, and the series may have further members that aren't given here. A pair of members is compared in the methods that have both. The methods disagree on it if two put it in opposite orders, each by more than any stated margin, and it's otherwise too close to tell if one is within that margin. Signs are counted likewise. A percentage is null where the mean size is within the margin. Agreement between methods doesn't show that they're right.", "quantities": [{"quantity": "barrier for hopping, in the easiest direction, in eV", "methods_and_checks": ["Plane-wave PAW in the DFT code. Sites and paths were searched on a learned potential that was corrected to each member's first method, and were converged in every semilocal one, while any hybrid's values are single points. A barrier for hopping is the highest saddle on the lowest route that was found from the adatom's lowest site to a copy of it, less that site's energy. On flat faces, mostly of metals, r²SCAN+rVV10's barriers have a median error of 26% against 87 measurements, which misses our mark of 20%."], "members": [{"member": "H", "RPBE": 0.162, "r²SCAN+rVV10": 0.201}, {"member": "B", "RPBE": 0.714, "r²SCAN+rVV10": 0.648}, {"member": "C", "RPBE": 1.024, "r²SCAN+rVV10": 1.025}, {"member": "N", "RPBE": 0.727, "r²SCAN+rVV10": 0.812}, {"member": "Na", "note": "Its own record lists a doubt.", "RPBE": 0.015, "r²SCAN+rVV10": 0.008}, {"member": "Mg", "note": "Its own record lists a doubt.", "RPBE": 0.078, "r²SCAN+rVV10": 0.07}, {"member": "Al", "note": "Its own record lists a doubt.", "RPBE": 0.22, "r²SCAN+rVV10": 0.196}, {"member": "Si", "RPBE": 0.385, "r²SCAN+rVV10": 0.4}, {"member": "P", "RPBE": 0.481, "r²SCAN+rVV10": 0.504}, {"member": "Cl", "RPBE": 0.166, "r²SCAN+rVV10": 0.172}, {"member": "Ti", "note": "Its own record lists a doubt.", "RPBE": 0.124, "r²SCAN+rVV10": 0.153}, {"member": "V", "note": "Its own record lists a doubt.", "RPBE": 0.182, "r²SCAN+rVV10": 0.206}, {"member": "Cr", "note": "Its own record lists a doubt.", "RPBE": 0.182, "r²SCAN+rVV10": 0.181}, {"member": "Mn", "note": "Its own record lists a doubt.", "RPBE": 0.135, "r²SCAN+rVV10": 0.25}, {"member": "Fe", "RPBE": 0.235, "r²SCAN+rVV10": 0.299}, {"member": "Co", "RPBE": 0.311, "r²SCAN+rVV10": 0.306}, {"member": "Ni", "RPBE": 0.32, "r²SCAN+rVV10": 0.354}, {"member": "Cu", "RPBE": 0.209, "r²SCAN+rVV10": 0.246}, {"member": "Zn", "RPBE": 0.105, "r²SCAN+rVV10": 0.127}, {"member": "Ga", "RPBE": 0.158, "r²SCAN+rVV10": 0.177}, {"member": "Ge", "RPBE": 0.27, "r²SCAN+rVV10": 0.317}, {"member": "Y", "RPBE": 0.11, "r²SCAN+rVV10": 0.148}, {"member": "Zr", "RPBE": 0.116, "r²SCAN+rVV10": 0.154}, {"member": "Nb", "note": "Its own record lists a doubt.", "RPBE": 0.172, "r²SCAN+rVV10": 0.199}, {"member": "Mo", "note": "Its own record lists a doubt.", "RPBE": 0.201, "r²SCAN+rVV10": 0.238}, {"member": "Rh", "RPBE": 0.355, "r²SCAN+rVV10": 0.384}, {"member": "Ag", "RPBE": 0.149, "r²SCAN+rVV10": 0.196}, {"member": "In", "RPBE": 0.068, "r²SCAN+rVV10": 0.09}, {"member": "Sn", "RPBE": 0.142, "r²SCAN+rVV10": 0.193}, {"member": "Sb", "RPBE": 0.255, "r²SCAN+rVV10": 0.307}, {"member": "Hf", "RPBE": 0.185, "r²SCAN+rVV10": 0.243}, {"member": "Ta", "RPBE": 0.253, "r²SCAN+rVV10": 0.271}, {"member": "W", "note": "Its own record lists a doubt.", "RPBE": 0.298, "r²SCAN+rVV10": 0.318}, {"member": "Re", "RPBE": 0.316, "r²SCAN+rVV10": 0.314}, {"member": "Os", "RPBE": 0.384, "r²SCAN+rVV10": 0.406}, {"member": "Ir", "RPBE": 0.455, "r²SCAN+rVV10": 0.485}, {"member": "Pt", "RPBE": 0.421, "r²SCAN+rVV10": 0.464}, {"member": "Au", "RPBE": 0.252, "r²SCAN+rVV10": 0.316}, {"member": "Pb", "RPBE": 0.073, "r²SCAN+rVV10": 0.093}, {"member": "Bi", "RPBE": 0.193, "r²SCAN+rVV10": 0.23}], "agreement": {"margin": 0.02, "r²SCAN+rVV10 against RPBE": {"on_each_member's_sign": {"agree": 39, "disagree": 0, "too_close_to_tell": 1}, "on_each_pair's_order": {"agree": 669, "disagree": 10, "too_close_to_tell": 101}, "mean_difference": 0.0275, "mean_absolute_difference_as_percent_of_the_mean_size": 12.5, "mean_absolute_difference_in_changes_between_members_as_percent_of_their_mean_size": 16.4}}}, {"quantity": "adsorption energy, in eV", "methods_and_checks": ["Plane-wave PAW in the DFT code. Sites and paths were searched on a learned potential that was corrected to each member's first method, and were converged in every semilocal one, while any hybrid's values are single points. An adsorption energy is from the clean slab and the free atom, and is negative where the atom binds. Against 26 measured adsorption energies of metal atoms, nearly all on metals, r²SCAN+rVV10's median error is 26% (0.53 eV; always guessing the measured median gives 15%), and it binds too strongly in 21. That misses our mark of 10%."], "members": [{"member": "H", "RPBE": -2.889, "r²SCAN+rVV10": -3.145}, {"member": "B", "RPBE": -5.838, "r²SCAN+rVV10": -6.145}, {"member": "C", "RPBE": -7.575, "r²SCAN+rVV10": -7.724}, {"member": "N", "RPBE": -6.197, "r²SCAN+rVV10": -6.246}, {"member": "O", "note": "Its own record lists a doubt.", "RPBE": -5.975, "r²SCAN+rVV10": -6.627}, {"member": "F", "note": "Its own record lists a doubt.", "RPBE": -4.411, "r²SCAN+rVV10": -5.187}, {"member": "Na", "note": "Its own record lists a doubt.", "RPBE": -2.043, "r²SCAN+rVV10": -2.468}, {"member": "Mg", "note": "Its own record lists a doubt.", "RPBE": -1.884, "r²SCAN+rVV10": -2.506}, {"member": "Al", "note": "Its own record lists a doubt.", "RPBE": -3.554, "r²SCAN+rVV10": -4.166}, {"member": "Si", "RPBE": -4.935, "r²SCAN+rVV10": -5.507}, {"member": "P", "RPBE": -5.005, "r²SCAN+rVV10": -5.53}, {"member": "Cl", "RPBE": -3.639, "r²SCAN+rVV10": -4.503}, {"member": "Ti", "note": "Its own record lists a doubt.", "RPBE": -5.18, "r²SCAN+rVV10": -5.317}, {"member": "V", "note": "Its own record lists a doubt.", "RPBE": -4.789, "r²SCAN+rVV10": -5.027}, {"member": "Cr", "note": "Its own record lists a doubt.", "RPBE": -3.169, "r²SCAN+rVV10": -3.456}, {"member": "Mn", "note": "Its own record lists a doubt.", "RPBE": -3.006, "r²SCAN+rVV10": -3.381}, {"member": "Fe", "RPBE": -3.574, "r²SCAN+rVV10": -4.289}, {"member": "Co", "RPBE": -3.931, "r²SCAN+rVV10": -4.575}, {"member": "Ni", "RPBE": -3.966, "r²SCAN+rVV10": -4.641}, {"member": "Cu", "RPBE": -2.933, "r²SCAN+rVV10": -3.79}, {"member": "Zn", "RPBE": -1.249, "r²SCAN+rVV10": -2.005}, {"member": "Ga", "RPBE": -3.019, "r²SCAN+rVV10": -3.744}, {"member": "Ge", "RPBE": -4.261, "r²SCAN+rVV10": -4.989}, {"member": "Y", "RPBE": -4.894, "r²SCAN+rVV10": -5.591}, {"member": "Zr", "RPBE": -6.038, "r²SCAN+rVV10": -6.321}, {"member": "Nb", "note": "Its own record lists a doubt.", "RPBE": -6.032, "r²SCAN+rVV10": -6.243}, {"member": "Mo", "note": "Its own record lists a doubt.", "RPBE": -4.561, "r²SCAN+rVV10": -4.494}, {"member": "Rh", "RPBE": -4.845, "r²SCAN+rVV10": -5.753}, {"member": "Pd", "note": "Its own record lists a doubt.", "RPBE": -3.533, "r²SCAN+rVV10": -4.828}, {"member": "Ag", "RPBE": -2.296, "r²SCAN+rVV10": -3.172}, {"member": "In", "RPBE": -2.689, "r²SCAN+rVV10": -3.443}, {"member": "Sn", "RPBE": -3.751, "r²SCAN+rVV10": -4.513}, {"member": "Sb", "RPBE": -3.76, "r²SCAN+rVV10": -4.48}, {"member": "Hf", "RPBE": -5.968, "r²SCAN+rVV10": -6.599}, {"member": "Ta", "RPBE": -6.745, "r²SCAN+rVV10": -7.237}, {"member": "W", "note": "Its own record lists a doubt.", "RPBE": -6.007, "r²SCAN+rVV10": -6.112}, {"member": "Re", "RPBE": -5.198, "r²SCAN+rVV10": -5.365}, {"member": "Os", "RPBE": -5.648, "r²SCAN+rVV10": -6.264}, {"member": "Ir", "RPBE": -5.89, "r²SCAN+rVV10": -6.95}, {"member": "Pt", "RPBE": -5.339, "r²SCAN+rVV10": -6.64}, {"member": "Au", "RPBE": -3.119, "r²SCAN+rVV10": -4.261}, {"member": "Pb", "RPBE": -3.474, "r²SCAN+rVV10": -4.135}, {"member": "Bi", "RPBE": -3.424, "r²SCAN+rVV10": -4.057}], "agreement": {"margin": 0.02, "r²SCAN+rVV10 against RPBE": {"on_each_member's_sign": {"agree": 43, "disagree": 0}, "on_each_pair's_order": {"agree": 824, "disagree": 65, "too_close_to_tell": 14}, "mean_difference": -0.586, "mean_absolute_difference_as_percent_of_the_mean_size": 13.6, "mean_absolute_difference_in_changes_between_members_as_percent_of_their_mean_size": 21.9}}}]}